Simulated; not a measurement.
{"formula": "Y2Ni2Ag3", "space_group": "Cmmm", "property": "electric field gradients and quadrupole couplings", "method": {"name": "r²SCAN", "program": "our DFT code", "known_error": "In our tests on 74 crystals, 83 quadrupole couplings of various elements lay typically 10% from the measured ones, and within 25% four times in five, though small ones can be far off."}, "notes": ["The gradients are for atoms at rest. Vzz is the tensor's principal value of largest size. A coupling is the size of eQVzz/h, for the isotope's tabulated quadrupole moment Q (Stone, IAEA, INDC(NDS)-0833, 2021). A site's number counts its element's sites in the structure's order.", "The gradient at Ni is less sure than the known error says. In our repeats of gradients over 0.3 × 10²¹ V/m² that passed our other checks, our DFT code's and VASP's sizes differed by over a quarter at 17 of 48 sites of Ni and 12 of 44 of Ir, against 4% of all others."], "caution": "Some of these results are doubtful; see the notes after them.", "values": {"sites": {"Y": {"Vzz_1e21_V_per_m2": 2.25, "asymmetry": 0.95}, "Ni": {"Vzz_1e21_V_per_m2": 5.19, "asymmetry": 0.65, "Vzz_axis": "along c", "isotope": "61Ni", "quadrupole_coupling_size_MHz": 20.3, "highest_NQR_line_MHz": 10.9}, "Ag1": {"Vzz_1e21_V_per_m2": 9.33, "asymmetry": 0.21}, "Ag2": {"Vzz_1e21_V_per_m2": -7.31, "asymmetry": 0.02}}}, "structure": {"cell": {"a": 3.77, "b": 19.295, "c": 3.631}, "sites": [["Y", "4i", 0, 0.164, 0], ["Ni", "4j", 0, 0.2864, 0.5], ["Ag", "2a", 0, 0, 0], ["Ag", "4j", 0, 0.4286, 0.5]], "relaxed_in": "r²SCAN", "starting_structure": "a calculated one from the Alexandria database"}, "ground_state": {"method": "r²SCAN", "program": "our DFT code", "energy_above_hull_meV_per_atom": 40, "magnetic_order": "none"}, "notes_on_the_results": {"notes": ["By Löwdin's projections, Ni's d orbitals hold 8.92 electrons, and dxy + dx²−y² − (dxz + dyz)/2 − dz² is −0.01, with z along the axis of Vzz. These counts move charge from anions to cations, so they compare only between sites with like neighbours, and to about 0.03 electron. A positive imbalance makes Vzz more positive, but uneven p orbitals, which aren't counted, often outweigh it.", "At Y, Ag1 and Ag2, a coarser mesh of k-points may change the gradient by up to a quarter, or by 0.04 × 10²¹ V/m² where it is small.", "Where the asymmetry is near 1, Vzz's sign and axis say little."]}, "run_times": {"this_property": ["Our DFT code, r²SCAN single point with electric field gradients, 2 runs (7 atoms): 14 s (1,440 k-points) and 21 s (2,880 k-points) on 16 vCPUs (AMD EPYC).", "Our DFT code, r²SCAN single point (7 atoms, 720 k-points): 42 s on 4 vCPUs (AMD EPYC).", "Together these used 12 vCPU-minutes."]}}